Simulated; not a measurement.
{"property": "binding of a point defect to a dislocation", "host": "BAs", "host_structure": "zinc-blende", "dislocation": "30° Shockley partial", "burgers_vector": "1/6⟨112⟩, 1.95 Å long", "line": "⟨110⟩", "glide_plane": "{111}", "core": "B core", "form": "glide set, with its core atoms paired along the line", "defect": "Ga in place of As", "series": ["Substitutes for As, and its vacancy, at the 30° Shockley partial (B core) in BAs, by defect", "Ga in place of As at the dislocations of BAs, by dislocation"], "definition": "The defect's energy in the perfect crystal less that at its best place found at the core, each over the same cell without it, so that a positive value means attraction. The defect is defined by the atoms added and removed, and may take any shape. The main value has the Fermi level at the middle of each method's own gap, and on each side the charge that HSE06 makes stable there, among those found. The cores' own bands keep their filling. The guest has left its site and is bonded to As, as when it changes places with a neighbour, both at the core and in the perfect crystal. No start had the guest and that neighbour far apart, which may be lower still.", "cell": "A periodic cell of 576 atoms, 13.5 Å long along the line, has two straight dislocations of opposite sign, joined by a ribbon of intrinsic stacking fault. Each lies 16 Å from the nearest other, and the cell was strained to cancel its mean stress, except along the line. The two cores are chemically unlike, and can carry opposite charges, which shifts each one's electrostatic potential. One dislocation takes the defect.", "method": "Plane-wave PAW DFT in our DFT code, at 0 K, with no vibrations or spin–orbit coupling. Every run has a cutoff of 330 eV (the middle of its fade, and below the program's default for many elements), with our DFT code's larger frozen core for As, and Gaussian smearing of 0.01 eV. r²SCAN relaxed the structures, at its own lattice. The values in HSE06 and a dielectric-dependent r²SCAN hybrid (10.7% exact exchange, which is 1/ε∞ in r²SCAN) are single points on those. Each supercell's energy follows our DFT code's search for lower electronic states, magnetic ones included. The reference is a perfect supercell of 576 atoms with the same length along the line. Forces are under 0.02 eV/Å, at the k-point (¼, ¼, ¼). Charged cells have Kumagai and Oba's correction, with r²SCAN's static permittivity (a mean of 9.4), and the two cells are aligned by the potential at the atoms farthest from the cores. A charge counts only where our own test finds its carriers bound to the defect, and not spread through the cell or along a core. A carrier that only a hybrid's own relaxation would trap is missed.", "search": "At the core the learned potential PET-MAD made 68 relaxations, from unlike sites and from random leaps. At each charge of the main search another learned potential relaxed 48 starts. DFT relaxed 46 structures: the lowest of those and some sites picked for their strain or bonding, and at other charges its own lowest and some with a bond opened, and some in which the guest had changed places with a neighbour, on selected bonds only. The perfect crystal was searched likewise, with 12 in DFT, some from such a change of places.", "known_errors": "This kind of calculation missed its small check against measurements. In Si, r²SCAN binds neutral O 44% and neutral B 90% more strongly than measured, and neutral Au 53% more weakly, though measurements average over sites. A weaker check of sites, mostly against images of nitride alloys, passed with 9 of 10: in eight cases in GaN, AlN and diamond (four from one experiment) r²SCAN puts the solute on the observed side of the core, as its size alone would, and in GaN it picks the dislocation that gathers more Al, but not the one that gathers more Mg. Binding energies in other hosts, and the charge levels, are unchecked. In 15 repeats, a cell with 1.8 times the atoms changed r²SCAN's binding by 0.025 eV (3%) on average, and by up to 0.08 eV (20%) for a charged dopant in GaAs. In 5, a longer line changed it by 0.016 eV (1%) on average. In 29 random cases, two searches from different seeds, one twice as wide and neither with exchanges of atoms, gave main values within 0.05 eV in 25. For a vacancy and an interstitial in SiC they differed by 0.6 and 0.7 eV (19 and 66%). In 6 cases the energy at some charge differed by over 0.1 eV, so the other charges and the levels are less sure. On 67 bindings in 14 semiconductors, r²SCAN in VASP differed by 0.024 eV (2%) on average, and at most by 0.18 eV (43%), for Cu in InP. That leaves out five in which VASP ended in another spin state, and those in which it gave no value. In 58 tests of r²SCAN, PBEsol and RPBE on small cells, these settings gave forces within 0.5% of those at 600 eV with the default cores.", "doubts": ["Some of these results are doubtful; see the notes after them."], "charge": {"at_the_core": 0, "in_the_perfect_crystal": -1}, "binding_energy_eV": {"r²SCAN": 0.67, "HSE06": 0.84, "dielectric-dependent r²SCAN hybrid": 0.74}, "by_charge": {"+2": {"r²SCAN at the core": "4 B at 2.12–2.23 Å, 0.0 μB, but not stable while the clean core is neutral, so the core itself may hold these carriers", "r²SCAN in the perfect crystal": "4 B at 2.07–2.15 Å, 0.0 μB, and metastable, as freeing carriers to a band gains 0.67 eV"}, "+1": {"r²SCAN at the core": "4 B at 2.10–2.22 Å, 1.0 μB, but not stable while the clean core is neutral, so the core itself may hold these carriers", "r²SCAN in the perfect crystal": "4 B at 2.08–2.18 Å, 1.0 μB, and metastable, as freeing carriers to a band gains 0.49 eV"}, "0": {"r²SCAN at the core": "2 B + 3 As at 2.29–2.49 Å, 0.0 μB", "r²SCAN in the perfect crystal": "1 B + 3 As at 2.15–2.36 Å, 0.0 μB", "binding_eV": {"r²SCAN": 1.07, "HSE06": 1.28}}, "−1": {"r²SCAN at the core": "1 B + 3 As at 2.14–2.42 Å, 1.0 μB", "r²SCAN in the perfect crystal": "1 B + 3 As at 2.10–2.36 Å, 1.0 μB"}, "−2": {"r²SCAN at the core": "1 B + 3 As at 2.03–2.42 Å, 0.0 μB, but not stable while the clean core is neutral, so the core itself may hold these carriers", "r²SCAN in the perfect crystal": "1 B + 3 As at 2.01–2.37 Å, 0.0 μB"}}, "charge_levels": {"about": "Transitions between the charges that count, in eV above the perfect crystal's valence edge, so with no shallow, hydrogen-like ones. HSE06 has only the charges that r²SCAN makes stable, or nearly so, in or near its gap, at the core or in the crystal. The core's are given only within the window in which the clean core stays neutral, as judged by the clean array's bands and by opening a bond to trap two carriers.", "r²SCAN": {"crystal's_gap": 1.4, "in_the_perfect_crystal": {"0/−1": 0.3, "−1/−2": 0.79}, "window": [0.11, 0.7], "at_the_core": "none found", "binding_eV_with_the_Fermi_level_at_the_window's_ends": [1.07, 0.67]}, "HSE06": {"crystal's_gap": 1.84, "in_the_perfect_crystal": {"0/−1": 0.48, "−1/−2": 1.05}, "window": [0.12, 1.16], "at_the_core": "none found", "binding_eV_with_the_Fermi_level_at_the_window's_ends": [1.28, 0.49]}}, "by_place": {"about": "r²SCAN's binding at each unlike place that it relaxed, with the charge 0 there and in the perfect crystal. In the crystal the guest has changed places with a neighbour, so a place where it has kept its site is omitted, unless that is the best. Where the guest has left its site, x and y are its own, and the volume is that site's.", "columns": ["x from the core's middle (Å)", "y", "the clean site's volume (% over the crystal's)", "nearest atoms", "binding (eV)"], "rows": [[2.3, 0.3, 1.3, "2 B + 3 As at 2.29–2.49 Å", 1.07], [1.7, -2.6, 0.5, "1 B + 3 As at 2.22–2.43 Å", 0.73], [1.5, -2.0, 1.3, "2 B + 3 As at 2.19–2.59 Å", 0.65], [-1.4, -2.0, 0.2, "3 B + 3 As at 2.20–2.73 Å", 0.63], [-0.1, 0.2, 0.2, "2 B + 2 As at 2.14–2.42 Å", 0.54], [1.6, -2.0, 12.7, "2 B + 3 As at 2.16–2.61 Å", 0.53], [1.8, -2.5, 0.9, "1 B + 3 As at 2.22–2.42 Å", 0.52], [0.4, 0.3, 1.3, "2 B + 2 As at 2.14–2.42 Å", 0.46], [2.6, 0.0, 12.7, "2 B + 3 As at 2.17–2.61 Å", 0.35], [-0.1, 0.3, 12.3, "3 B + 2 As at 2.12–2.40 Å", 0.3], [0.4, 0.3, 12.7, "3 B + 2 As at 2.13–2.38 Å", 0.29], [-2.4, -0.1, 12.3, "2 B + 3 As at 2.18–2.49 Å", 0.24], [2.5, 0.2, 12.7, "2 B + 3 As at 2.13–2.43 Å", 0.04]]}, "structures_in_r²SCAN": {"about": "Of the main states. Atoms are given in Å from the guest, with z along the line, and at the core y normal to {111}. The crystal's nearest neighbours are 2.07 Å apart. A Löwdin charge depends on its basis, and suits only a comparison of the two places.", "clean_core": {"period_ang": 6.77, "in_6.77_ang_of_line": {"rings_of_3_4_5_or_7_atoms": {"5": 3}, "atoms_without_their_four_usual_neighbours": {"B bonded to 3 As and 1 B": 2}}, "shortest_and_longest_bonds_ang": {"B–As": [2.0, 2.19], "B–B": [1.82, 1.82]}, "least_and_greatest_bond_angle_deg": [87, 130]}, "at_the_core": {"ang_from_the_core's_middle": 2.4, "side": "level with its middle", "clean_site's_Voronoi_volume_percent_over_the_crystal's": 1.3, "clean_site's_neighbours": {"B": 4}, "nearest_atoms": "2 B + 3 As at 2.29–2.49 Å", "ang_off_its_site": 1.66, "host_atoms_that_moved_over_0.3_bonds": 2, "Lowdin_charge_e": 0.18, "moment_added_to_the_cell_muB": 0.0, "shape": "The guest has left its site and is bonded to As, as when it changes places with a neighbour. The clean site is the one that it has left.", "atoms": ["Ga 0.00 0.00 0.00", "B -0.74 -0.81 -2.01", "B -1.97 0.10 -1.29", "As -0.73 -0.70 2.16", "As 0.61 2.26 0.48", "As 2.37 -0.74 0.13", "B 0.48 -0.08 -3.03", "B -0.28 2.91 -1.21", "As -2.17 2.15 -1.07", "B -0.77 -2.58 -1.88", "B -0.75 -2.75 1.68", "As 0.22 -3.37 -0.10", "B 2.26 -2.81 0.01", "As 0.64 2.06 -2.91", "B -0.33 2.87 2.23", "B 0.57 0.00 3.65", "B 3.41 -0.02 -1.48"]}, "in_the_perfect_crystal": {"nearest_atoms": "1 B + 3 As at 2.10–2.36 Å", "ang_off_its_site": 1.7, "host_atoms_that_moved_over_0.3_bonds": 1, "Lowdin_charge_e": 0.16, "moment_added_to_the_cell_muB": 1.0, "guest's_Hirshfeld_moment_muB": 0.16, "charge_correction_eV": 0.09, "shape": "The guest has left its site and is bonded to As, as when it changes places with a neighbour.", "atoms": ["Ga 0.00 0.00 0.00", "B 0.00 2.10 0.00", "As 1.05 -1.08 1.81", "As 1.05 -1.08 -1.81", "As -2.10 -1.08 0.00", "B -0.87 2.35 1.52", "B -0.87 2.35 -1.52", "B 1.75 2.35 0.00", "B 0.02 -0.37 3.43", "B 0.02 -0.37 -3.43", "B -2.98 -0.37 -1.71", "B -2.98 -0.37 1.71", "B 2.97 -0.37 1.73", "B 2.97 -0.37 -1.73", "B -1.97 -3.15 0.00", "B 0.99 -3.15 -1.70", "B 0.99 -3.15 1.70"]}}, "notes_on_the_results": {"doubts": ["In r²SCAN the clean cell would itself take up charge at that Fermi level, so the neutral line isn't the true reference there."]}, "run_times": ["r²SCAN relaxation of the host alone in the dipole's cell, with a search for lower electronic states, in our DFT code (576 atoms): 33 s on one H100.", "a search of a defect's sites and shapes, with the learned potential PET-MAD, 2 runs (576 atoms): 197 to 304 s each on 16 vCPUs (AMD EPYC 9755).", "r²SCAN relaxation of the defect in the dipole's cell, with a search for lower electronic states, in our DFT code, 46 runs (576 atoms): 22 to 133 s each on one H100.", "relaxations with a learned potential, and not DFT, 10 runs (576 atoms): 3 to 8 s each on one shared H100.", "r²SCAN relaxation of the host after the guest has left, in the dipole's cell, with a search for lower electronic states, in our DFT code, 3 runs (576 atoms): 20 to 24 s each on one H100.", "HSE06 single point of the defect in the dipole's cell, with a search for lower electronic states, in our DFT code, 3 runs (576 atoms): 36 to 38 s each on one H100.", "HSE06 single point of the host alone in the dipole's cell, with a search for lower electronic states, in our DFT code (576 atoms): 39 s on one H100.", "r²SCAN relaxation of carriers that the clean core traps, in the dipole's cell, with a search for lower electronic states, in our DFT code, 2 runs (576 atoms): 32 to 42 s each on one H100.", "dielectric-dependent r²SCAN hybrid single point of the defect in the dipole's cell, with a search for lower electronic states, in our DFT code (576 atoms): 50 s on one H100.", "dielectric-dependent r²SCAN hybrid single point of the host alone in the dipole's cell, with a search for lower electronic states, in our DFT code (576 atoms): 48 s on one H100.", "r²SCAN relaxation of the host alone in the perfect supercell, with a search for lower electronic states, in our DFT code (576 atoms): 20 s on one H100.", "r²SCAN relaxation of the defect in the perfect supercell, with a search for lower electronic states, in our DFT code, 12 runs (576 atoms): 20 to 76 s each on one H100.", "HSE06 single point of the defect in the perfect supercell, with a search for lower electronic states, in our DFT code, 4 runs (576 atoms): 36 to 281 s each on one H100.", "HSE06 single point of the host alone in the perfect supercell, with a search for lower electronic states, in our DFT code (576 atoms): 38 s on one H100.", "dielectric-dependent r²SCAN hybrid single point of the defect in the perfect supercell, with a search for lower electronic states, in our DFT code (576 atoms): 47 s on one H100.", "dielectric-dependent r²SCAN hybrid single point of the host alone in the perfect supercell, with a search for lower electronic states, in our DFT code (576 atoms): 47 s on one H100."]}